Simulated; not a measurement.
{"material": "amorphous Si₂₈Ge₁₉Se₄₀S₁₃", "nominal_atomic_percent": {"Ge": 19.0, "S": 13.0, "Se": 40.0, "Si": 28.0}, "how_its_cells_were_made": "A learned potential (a NEP) cooled 6 melts of about 100 atoms (starting temperature 1200 K) at 0.7 K/ps, under 0.3 GPa, and another, PET-MAD, annealed them. VASP, in r²SCAN+rVV10 without spin, then relaxed each glass's atoms and volume at 0 K. The melts were cooled under a load, which was chosen to bring six trial glasses near their measured densities. So fast a quench leaves more disorder than a real glass has, and the composition may really crystallise or unmix.", "cell": "Number 5 of 6. One cell's values scatter about the glass's.", "atoms_in_the_cell": {"Ge": 19, "S": 13, "Se": 40, "Si": 28}, "structure": {"method": "A learned potential's quench, last relaxed in r²SCAN+rVV10 by our DFT code.", "cubic_cell_side_angstrom": 14.032, "positions_angstrom": {"Ge": [[12.36, 8.49, 3.24], [10.63, 5.92, 6.69], [2.06, 12.26, 9.04], [3.52, 5.66, 7.05], [8.73, 10.72, 4.69], [13.27, 12.68, 4.01], [3.98, 9.24, 7.74], [10.32, 10.37, 10.39], [1.73, 8.97, 6.64], [0.53, 11.03, 7.36], [11.07, 9.76, 5.03], [11.33, 3.04, 9.22], [1.57, 0.71, 9.65], [4.09, 12.71, 7.52], [13.32, 1.4, 9.01], [7.29, 10.04, 7.24], [3.6, 10.3, 10.05], [10.22, 8.98, 1.92], [5.29, 7.11, 8.32]], "S": [[9.26, 8.38, 8.15], [5.49, 12.9, 3.2], [7.04, 0.66, 0.99], [9.21, 4.09, 13.8], [10.12, 5.31, 2.95], [4.36, 2.18, 3.1], [4.5, 2.22, 11.13], [2.75, 7.85, 12.61], [5.89, 7.18, 0.15], [5.01, 5.43, 11.18], [12.0, 13.52, 9.3], [12.22, 4.53, 5.58], [3.09, 10.45, 1.82]], "Se": [[9.91, 2.01, 11.01], [6.08, 5.49, 3.26], [13.8, 7.05, 13.95], [0.44, 7.01, 7.22], [13.63, 1.38, 6.6], [2.27, 4.47, 8.86], [12.13, 6.73, 10.17], [5.35, 3.91, 6.47], [9.75, 12.45, 2.98], [5.77, 11.92, 10.5], [8.38, 5.61, 6.03], [1.15, 11.33, 12.86], [9.95, 2.2, 7.39], [11.19, 1.8, 3.88], [1.24, 13.78, 1.34], [12.67, 3.84, 12.51], [10.9, 1.07, 0.47], [3.85, 0.57, 6.05], [1.69, 12.31, 4.65], [4.42, 12.81, 13.59], [8.45, 8.61, 3.48], [11.8, 10.01, 12.39], [9.27, 12.59, 11.6], [13.64, 9.92, 9.38], [13.56, 4.02, 2.2], [12.45, 11.56, 6.16], [2.81, 6.03, 1.82], [8.35, 9.21, 11.34], [13.47, 10.62, 2.43], [4.82, 10.86, 6.13], [5.3, 3.54, 0.19], [8.2, 12.32, 7.68], [7.5, 2.02, 4.29], [1.89, 4.26, 12.69], [6.69, 1.28, 8.65], [8.5, 5.32, 9.76], [9.63, 7.5, 0.07], [7.25, 10.96, 0.42], [2.04, 8.49, 4.32], [1.49, 1.0, 12.04]], "Si": [[12.1, 13.62, 13.2], [4.75, 1.93, 7.61], [9.45, 11.14, 1.19], [11.07, 13.95, 11.13], [4.96, 5.55, 1.21], [11.68, 4.0, 3.47], [2.53, 12.03, 0.53], [10.74, 2.82, 13.07], [5.17, 8.43, 10.34], [3.25, 2.51, 9.34], [12.68, 5.14, 0.39], [7.81, 6.67, 7.98], [6.1, 12.77, 1.13], [10.67, 5.36, 9.07], [5.71, 3.41, 4.16], [4.13, 3.92, 12.32], [11.03, 8.25, 6.87], [6.09, 0.89, 2.89], [6.26, 13.08, 8.53], [12.82, 8.06, 8.4], [4.8, 7.23, 12.31], [10.71, 11.73, 13.32], [1.58, 10.48, 3.35], [0.4, 13.45, 13.25], [6.85, 9.91, 9.79], [1.92, 6.27, 13.76], [11.71, 2.36, 6.01], [10.4, 5.56, 0.82]]}}, "density": {"method": "The volume that VASP's r²SCAN+rVV10 gave after the learned potential's quench.", "known_error": "It was about 4% under the measured density in 32 chalcogenide glasses and films.", "g_per_cm3": 3.45}, "thermal_conductivity": {"method": "Calculated by the harmonic theory of Allen and Feldman, in r²SCAN+rVV10 without spin, by our plane-wave PAW DFT code. That relaxed the cell's atoms again at its volume, to 0.003 eV/Å, and found its force constants by perturbation theory, at 300 eV and Γ. They were interpolated to 4×4×4 wavevectors, with the long-ranged forces of the Born charges. A mode's diffusivity sums its couplings to the others by the heat flux, and we gave that sum's delta function a Gaussian's standard deviation of 0.57 meV, which is four spacings of the lower half of the modes. The modes have Bose–Einstein statistics, and the structure is frozen at every temperature. Anharmonicity, the long free paths of sound waves, any electrons' heat and a film's interfaces are left out.", "known_error": "It usually reads low, and it failed its check on changes. For about 35 chalcogenide glasses and films at room temperature, it gave a median of about 0.75 of the measured value, and 0.6 to 1.15 for eight in ten. Most bulk selenides read about 0.7, as did Ge₂Sb₂Te₅, the best-measured film, while one laboratory's films and two Te-rich glasses mostly read high. It followed the changes among bulk Ge–Ga–Se glasses, but among like tellurides it did worse than assuming none. Other temperatures are unchecked, and many such glasses soften or crystallise below 600 K.", "at_300_k_w_per_m_k": 0.172, "along_x_y_and_z_at_300_k_w_per_m_k": [0.159, 0.165, 0.191], "by_temperature_w_per_m_k": {"100 K": 0.146, "150 K": 0.159, "200 K": 0.166, "250 K": 0.17, "300 K": 0.172, "400 K": 0.175, "500 K": 0.176, "600 K": 0.177}}, "dielectric_response": {"method": "Perturbation theory in r²SCAN+rVV10 by our DFT code, on one shifted k-point, with the ions' part from the harmonic modes at Γ. One soft mode can dominate that part in a cell.", "known_error": "These weren't checked against measurements, and defect levels in a quenched cell's gap can inflate them. In 99 chalcogenide cells the electronic constant was a median 6% above that of a method in VASP, and the static one 9%. In this cell, the program warned that the k-points may be too few for this response.", "electronic_dielectric_constant": 7.29, "static_dielectric_constant": 11.1, "mean_born_charges_e": {"Ge": 1.27, "S": -1.63, "Se": -1.42, "Si": 1.92}}, "run_times": ["r²SCAN+rVV10 relaxation, perturbation theory with a field and Allen–Feldman sums in our DFT code (100 atoms): 643 s on 16 vCPUs (AMD EPYC)."]}